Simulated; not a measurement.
{"formula": "BaCa3Ge2", "space_group": "Pmc2_1", "property": "lattice thermal conductivity", "of": {"temperature_K": 300}, "method": {"name": "the phonons' Boltzmann equation with three-phonon, four-phonon and isotope scattering, and wave-like tunnelling between branches, on forces from r²SCAN", "program": "The DFT code, phono3py 4.13 and FourPhonon 1.3, with our own scripts for the force constants", "known_error": "In our test of r²SCAN near 300 K on 44 crystals that are bonded in three dimensions, it lay typically 13% above single crystals' measured values and 50% above polycrystals', and one in ten was off by a factor of 2."}, "notes": ["Ba and Ca are ordered here on sites with like surroundings, over which a real sample may mix them at random. The conductivity is the ordered model's. Scattering by disorder is left out, so the disordered alloy's may be several times lower, above all where it mixes unlike masses.", "The conductivity is a mean over directions, for the perfect lattice as it is at 0 K, whether or not that survives to this temperature.", "The force constants were fitted to the forces in 118 randomly displaced supercells, with Born charges found by perturbation theory with r²SCAN.", "The strongest bonds set the cubic forces' share, which says little of a loosely held atom.", "The carriers' medians are weighted by the heat that each mode carries, and that of the free path needn't be the product of the other two. These medians follow whichever modes still carry the heat, so more scattering can raise them.", "Branches are counted from the lowest at each wavevector.", "The phonons' mesh has 637 wavevectors, and a listed mode's share of the heat is that of all its equivalent wavevectors together. The modes nearest Γ also stand for the longer waves that the mesh misses, so their shares, and those of the lowest frequencies, depend on the mesh. The four-phonon rates are sampled at random, so the lifetime and share of a mode that is scattered mostly that way can be far off.", "Tunnelling between branches is in the conductivity, and is left out of the shares of the heat and of the medians.", "An element's sites are numbered in the order in which the structure lists them.", "Wavevectors q are in the reciprocal axes of the conventional cell."], "structure": {"cell": {"a": 4.972, "b": 9.083, "c": 8.188}, "sites": [["Ba", "2a", 0, 0.075, 0], ["Ca", "2a", 0, 0.3339, 0.3731], ["Ca", "2b", 0.5, 0.1827, 0.6647], ["Ca", "2b", 0.5, 0.4306, 0.0539], ["Ge", "2a", 0, 0.3604, 0.7438], ["Ge", "2b", 0.5, 0.1547, 0.2852]], "relaxed_in": "r²SCAN", "starting_structure": "a calculated one from the Alexandria database"}, "values": {"conductivity_W_per_m_K": 0.84, "conductivity_by_axis_W_per_m_K": {"a": 0.93, "b": 0.75, "c": 0.84}, "isotopically_pure_conductivity_W_per_m_K": 0.85, "conductivity_in_100_nm_grains_W_per_m_K": 0.71, "conductivity_by_axis_within_one_100_nm_grain_W_per_m_K": {"a": 0.79, "b": 0.62, "c": 0.72}, "frequency_below_which_heat_is_carried_in_100_nm_grains_cm-1": {"50%": 43, "90%": 131}, "percent_of_heat_by_the_lowest_three_branches_in_100_nm_grains": 59, "lattice_thermal_diffusivity_mm2_per_s": 0.65, "isochoric_heat_capacity_MJ_per_m3_K": 1.3, "heat_carriers": {"median_free_path_nm": 11, "median_speed_km_per_s": 2.0, "median_lifetime_ps": 5.0, "percent_of_heat_capacity_that_carries_half_the_heat": 0.81}, "frequency_below_which_heat_is_carried_cm-1": {"50%": 35, "90%": 123}, "percent_of_heat_by_frequency_cm-1": {"0 to 20": 18, "20 to 40": 38, "40 to 60": 13, "60 to 80": 10, "80 to 100": 6, "100 to 120": 4, "120 to 140": 4, "140 to 160": 2, "over 160": 4}, "percent_of_heat_by_branch": {"1": 19, "2": 22, "3": 26, "4": 2, "5": 3, "6": 2, "7 to 36": 27}, "modes_that_carry_the_most_heat": [{"branch": 3, "at": "q = (1/13, 0, 0)", "equivalent_wavevectors": 2, "frequency_cm-1": 21, "speed_km_per_s": 4.0, "lifetime_ps": 28, "percent_of_heat": 4.2}, {"branch": 3, "at": "q = (0, 1/7, 0)", "equivalent_wavevectors": 2, "frequency_cm-1": 20, "speed_km_per_s": 3.8, "lifetime_ps": 29, "percent_of_heat": 3.9}, {"branch": 3, "at": "q = (0, 1/7, 1/7)", "equivalent_wavevectors": 4, "frequency_cm-1": 31, "speed_km_per_s": 3.7, "lifetime_ps": 12, "percent_of_heat": 3.0}, {"branch": 3, "at": "q = (0, 0, 1/7)", "equivalent_wavevectors": 2, "frequency_cm-1": 22, "speed_km_per_s": 3.6, "lifetime_ps": 20, "percent_of_heat": 2.9}, {"branch": 3, "at": "q = (1/13, 0, 1/7)", "equivalent_wavevectors": 4, "frequency_cm-1": 32, "speed_km_per_s": 4.0, "lifetime_ps": 8.7, "percent_of_heat": 2.4}, {"branch": 1, "at": "q = (0, 1/7, 0)", "equivalent_wavevectors": 2, "frequency_cm-1": 12, "speed_km_per_s": 2.3, "lifetime_ps": 37, "percent_of_heat": 1.9}, {"branch": 2, "at": "q = (1/13, 1/7, 1/7)", "equivalent_wavevectors": 8, "frequency_cm-1": 22, "speed_km_per_s": 2.1, "lifetime_ps": 14, "percent_of_heat": 1.9}, {"branch": 1, "at": "q = (1/13, 1/7, 0)", "equivalent_wavevectors": 4, "frequency_cm-1": 15, "speed_km_per_s": 2.0, "lifetime_ps": 29, "percent_of_heat": 1.9}], "heat_capacity_weighted_anharmonic_linewidth_percent_of_frequency": 3.4, "cubic_forces_at_classical_thermal_displacements_percent_of_harmonic": 18, "four_phonon_percent_of_heat_carrying_phonons_scattering": 16, "tunnelling_percent_of_conductivity": 22}, "ground_state": {"method": "r²SCAN", "program": "dft", "energy_above_hull_meV_per_atom": 22, "magnetic_order": "none"}, "notes_on_the_results": {"notes": ["The conductivity would be 16% higher without four-phonon scattering, and unchanged in the relaxation-time approximation.", "Our own correction for the longest sound waves, which phono3py's mesh samples poorly, gives 11% of the conductivity.", "The grains' walls are taken to scatter every phonon. The conductivity in grains includes 0.19 W/(m K) of tunnelling, which was calculated again with the walls' scattering added to the modes' widths. The values by axis within one grain include tunnelling.", "Tunnelling isn't calculated again for the mean values without four-phonon scattering and with one isotope of each element, but is held at 0.19 W/(m K).", "By the fitted force constants, the lowest optical mode at Γ is 58 cm⁻¹, moving the atoms mostly along b, with 73% of its kinetic energy on Ba, 17% on Ca (12% on Ca3) and 11% on Ge (10% on Ge1); and the lowest mode of the waves that double the cell, at q = (0, 1/2, 0), is 34 cm⁻¹, moving the atoms mostly along a, with 51% of its kinetic energy on Ba, 34% on Ge (26% on Ge1) and 15% on Ca (12% on Ca2). Under 40 cm⁻¹ the fit can be off by tens of cm⁻¹, and can hide a weak instability. A mode can be low because its atoms are heavy, so these shares needn't show which atom is held most loosely.", "A separate calculation of its harmonic spectrum, by frozen waves, found no imaginary mode at its own wavevectors.", "The remaining notes are on the crystal's structure and ground state.", "At its size, the gap in r²SCAN is typically 20 to 40% too narrow, by our tests, and can be under half the real one."]}, "run_times": {"this_property": ["Drawing of randomly displaced supercells: 1 s on 4 vCPUs (AMD EPYC).", "r²SCAN single point, 122 runs: from 10 s (36 atoms, 2×2×2 k-mesh) to 77 s (60 atoms, 9 k-points) on 16 vCPUs (Intel Xeon), summing to 44 min.", "r²SCAN DFPT permittivity and Born charges with their ground state (12 atoms, 108 k-points, further k-points of its own for the field's response): 2.5 min on 16 vCPUs (Intel Xeon).", "phono3py and FourPhonon, phonon Boltzmann transport with three-phonon scattering and randomly sampled four-phonon processes, after a fit of force constants to given forces (12 atoms, 637 three-phonon q-points): 2.3 min on 16 vCPUs (AMD EPYC).", "Together these used 13 vCPU-hours."]}}